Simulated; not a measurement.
{"formula": "BaAu6Sb2", "space_group": "P4/mmm", "property": "Mössbauer parameters", "of": {"nucleus": "121Sb"}, "method": {"name": "r²SCAN", "program": "dft", "known_error": "In our tests its isomer shifts missed 16 measured ones by 0.5 mm/s on average, and its quadrupole couplings missed 83 measured ones of various elements, three of them Sb's, by 10% in the median."}, "notes": ["The parameters are for atoms at rest. Velocities are for the γ ray of 37.13 keV. The coupling is eQVzz, for the ground level's tabulated quadrupole moment Q of −543 mb (Stone, IAEA, INDC(NDS)-0833, 2021).", "The isomer shift is against InSb, from the density at the nucleus by a straight line that is fitted to the measured shifts of 16 sites. In our tests that line put InSb itself at +0.47 mm/s, and not at zero. How well it ranks similar crystals hasn't been tested.", "Spin–orbit coupling is left out, which can move the gradients at and beside Au and Sb. In our tests it moved some heavy elements' by next to nothing, and Bi's in Bi₂Se₃ by over half."], "structure": {"cell": {"a": 4.749, "c": 9.325}, "sites": [["Ba", "1a", 0, 0, 0], ["Au", "1b", 0, 0, 0.5], ["Au", "1d", 0.5, 0.5, 0.5], ["Au", "4i", 0, 0.5, 0.325], ["Sb", "2h", 0.5, 0.5, 0.1751]], "relaxed_in": "r²SCAN", "starting_structure": "a calculated one from the Alexandria database"}, "values": {"sites": {"Sb": {"isomer_shift_mm_per_s": -0.5, "quadrupole_coupling_mm_per_s": -6.43, "Vzz_1e21_V_per_m2": 14.7, "asymmetry": 0, "Vzz_axis": "along c (towards a neighbouring Au)"}}}, "ground_state": {"method": "r²SCAN", "program": "dft", "energy_above_hull_meV_per_atom": 62, "magnetic_order": "none"}, "notes_on_the_results": {"notes": ["By Löwdin's projections, Sb's valence shell holds 1.68 s and 3.68 p electrons, of which the p orbital along the axis of Vzz holds 1.13 electrons, and the two across it 1.28 each on average. These counts move charge from anions to cations, so they compare only between sites with like neighbours, and to about 0.03 electron. In our tests an imbalance of under 0.2 electron followed the gradient poorly. In a few test crystals an s electron was worth about −19 mm/s of shift, and a p electron +1."]}, "run_times": {"this_property": ["r²SCAN single point with electric field gradients (9 atoms, 1,960 k-points): 13 s on 16 vCPUs (AMD EPYC).", "r²SCAN single point with electric field gradients (9 atoms, 968 k-points): 48 s on 4 vCPUs (Intel Xeon).", "r²SCAN single point (9 atoms, 432 k-points): 40 s on 4 vCPUs (Intel Xeon).", "Together these used 9.3 vCPU-minutes."]}}